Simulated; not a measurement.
{"formula": "LiZn(CO3)(OH)", "space_group": "Pmn2_1", "property": "point defect", "of": {"defect": "Li vacancy"}, "method": {"name": "HSE06 supercell at one k-point, with the atoms held where r²SCAN left them after a search in PBEsol, and corrected for its size", "program": "VASP 6.6.1, with our DFT code for the band gap and the permittivities, and pydefect 0.10.1 for the correction", "known_error": "This sort of defect wasn't checked systematically, but donors' levels deeper than 0.1 eV were 0.3 eV from measured ones on average, and anion vacancies' 0.5 eV; it binds localised holes less deeply than our study in r²SCAN, by up to 2 eV in the widest gaps."}, "notes": ["Charges from +3 to −1 were calculated, in a supercell of 96 atoms whose images lie 10.6 Å apart. There, at one mean-value k-point, away from Γ, VASP relaxed 15 defect structures with PBEsol, and then, with r²SCAN, the best at each charge that the defect held. A relaxation stops, often at its first step in the second functional, once it is predicted to gain under 4 meV more in the first or 8 meV in the second, and that gain is counted. One that runs out of steps may have up to 50 meV left. The size correction (after Kumagai and Oba) uses a static permittivity of 4.6 to 7.7 by axis.", "The remaining notes are on the crystal's structure and ground state.", "The gap in r²SCAN is typically 20 to 30% too narrow, by our tests."], "caution": "Some of these results are doubtful; see the notes after them.", "values": {"host_band_gap_eV": 5.92, "stable_charges": [0, -1], "further_charges_may_be_stable": true, "transition_levels": [{"charges": "0/-1", "above_valence_band_eV": 0.75, "below_conduction_band_eV": 5.17}]}, "structure": {"cell": {"a": 3.305, "b": 5.292, "c": 9.531}, "sites": [["Li", "2a", 0, 0.1668, 0], ["Zn", "2a", 0, 0.4295, 0.338], ["H", "2a", 0, 0.6283, 0.029], ["C", "2a", 0, 0.9413, 0.2715], ["O", "2a", 0, 0.1485, 0.1996], ["O", "2a", 0, 0.5258, 0.9436], ["O", "2a", 0, 0.728, 0.2079], ["O", "2a", 0, 0.9549, 0.4061]], "relaxed_in": "r²SCAN", "starting_structure": "a calculated one from the Open Quantum Materials Database"}, "ground_state": {"method": "r²SCAN", "program": "our DFT code", "energy_above_hull_meV_per_atom": 0, "magnetic_order": "none"}, "notes_on_the_results": {"notes": ["VASP then ran HSE06 on two of the defect's structures and on the perfect cell, with the atoms held. Those are the states that were stable in r²SCAN or might become so, and the hybrid hasn't tested any other charge. The valence-band top is the perfect cell's highest level, moved by r²SCAN's step from its k-point to the true top, and the gap of 5.9 eV is HSE06's by our DFT code.", "As the Fermi level rises through the gap, the defect's charge goes from 0 to −1. (0/−1) lies 0.75 eV above the valence-band top and 5.17 eV below the conduction-band bottom. No positive state was found to be stable in the gap (but no starting structure put a second hole into the first one's distortion).", "Counting from the valence-band top, the study from r²SCAN's energies, in the same gap, has (0/−1) at 1.91 eV. That study's energy at a charge of 0 isn't plain r²SCAN's, whose self-interaction tends to spread a carrier. The trapped hole's energy is taken from its orbital, as calculated in the same structure without that carrier.", "At a charge of −1, its 4 nearest O (at first 1.90 to 1.99 Å away) move by up to 0.3 Å outwards. At a charge of 0, with one unpaired electron and 84% of the atoms' spin on two O, its 4 nearest O (at first 1.90 to 1.99 Å away) move about 0.2 Å outwards.", "With self-interaction taken out, the study in r²SCAN traps a hole 1.91 eV from the valence-band top, at a charge of 0. Methods can differ by half an eV or more on such a carrier, even on one structure.", "HSE06 often makes so wide a gap too narrow, by a few tenths of an eV or, in the widest, by over 2 eV, so levels may lie further from one edge or both than is given, and one just inside the true gap may be missed."]}, "run_times": {"this_property": ["Our DFT code, r²SCAN single point (16 atoms, 60 k-points): 9 s on 4 vCPUs (Intel Xeon).", "Our DFT code, HSE06 single point with band energies (16 atoms, 30 k-points, bands at 3 k-points): 36 s on 16 vCPUs (AMD EPYC).", "Our DFT code, r²SCAN single point with band energies (16 atoms, 150 k-points, bands at 4 k-points): 14 s on 4 vCPUs (Intel Xeon).", "Our DFT code, r²SCAN DFPT Γ-point phonons, permittivity and Born charges with their ground state (16 atoms, 60 k-points, further k-points of its own for the field's response): 35 s on 16 vCPUs (AMD EPYC).", "pydefect, finite-size charge corrections, 25 runs: 2 to 4 s each on 4 vCPUs, summing to 65 s.", "Its runs, timed or not, include those on the perfect crystal, and the semilocal search for the defect's structures."]}}